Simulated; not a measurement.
{"formula": "Ce3PuN6", "space_group": "P-1", "property": "band gap", "method": {"name": "HSE06, without phonons or spin–orbit coupling", "program": "dft", "known_error": "We have no test on such magnets, and in our tests on four magnetic dioxides of actinides HSE06 missed the measured gap by 0.3 eV on average."}, "notes": ["The least direct gap is taken within one spin.", "HSE06's band edges were sought on its k-mesh, at points where the ground state's bands lie at or near their edges, and where its own levels pointed to a narrower gap. So a place that symmetry doesn't fix is usually taken from those bands, and is only rough.", "Spin–orbit coupling, which is left out, splits a partly filled f shell, and may change this gap markedly.", "Coordinates of k are in the reciprocal axes of the conventional cell.", "The remaining notes are on the crystal's structure and ground state.", "A partly filled 5f shell has several states in r²SCAN, and a calculation can end in one that is up to 0.1 eV per atom above the lowest, with another gap and another ranking of the magnetic orders. An order of the 5f electrons can distort a crystal far more here than it really does: in our tests it strained a cubic one by 3.5%.", "r²SCAN puts the filled 5f levels of plutonium too high and the empty ones too low, so the real gap may be much wider than r²SCAN's.", "r²SCAN can choose the wrong magnetic order, or give one to a crystal that really has none."], "caution": "The crystal's structure or ground state is in some doubt; see the notes after the results.", "structure": {"cell": {"a": 6.756, "b": 6.86, "c": 6.897, "alpha": 91.42, "beta": 90.96, "gamma": 92.17}, "sites": [["Ce", "2i", 0.0555, 0.756, 0.5617], ["Ce", "2i", 0.2489, 0.4451, 0.9489], ["Ce", "2i", 0.441, 0.9442, 0.2532], ["Pu", "1a", 0, 0, 0], ["Pu", "1h", 0.5, 0.5, 0.5], ["N", "2i", 0.0303, 0.6908, 0.8967], ["N", "2i", 0.0933, 0.9652, 0.3066], ["N", "2i", 0.2146, 0.4454, 0.5732], ["N", "2i", 0.2886, 0.0851, 0.9666], ["N", "2i", 0.412, 0.8087, 0.5562], ["N", "2i", 0.4451, 0.5905, 0.1906]], "relaxed_in": "r²SCAN", "starting_structure": "a calculated one from the Alexandria database"}, "values": {"band_gap_eV": 1.86, "gap_type": "indirect", "valence_top_at": "zone-boundary point k = (0.5, −0.5, 0.5)", "conduction_bottom_at": "zone-boundary point k = (0.5, −0.5, 0)", "least_direct_gap_eV": 1.92, "least_direct_gap_at": "near k = (0.43, −0.52, 0.16)", "band_gap_with_spin_orbit_eV": null}, "ground_state": {"method": "r²SCAN", "program": "dft", "energy_above_hull_meV_per_atom": 37, "band_gap_eV": 0.69, "band_gap_with_spin_orbit_eV": 0.57, "magnetic_order": "ferromagnetic", "kind_of_order_is_decided_in_this_method": false}, "notes_on_the_results": {"notes": ["Both edges belong to the majority spin.", "HSE06 with spin–orbit coupling isn't set up here for magnets. The change that the coupling makes in r²SCAN would leave a gap of 1.74 eV, but what it does to this partly filled shell there needn't hold in HSE06.", "The remaining notes are on the crystal's structure and ground state.", "The crystal's relaxation began in space group R-3 with 20 atoms in the primitive cell, and didn't keep that symmetry.", "The ground state's moments on plutonium are the spins alone, without the orbital moments that spin–orbit coupling brings. The real moments on plutonium, and their order, may be quite different, or they may vanish.", "The magnetic order is undecided, since the lowest states are too close to rank with confidence.", "The gap depends on the order: in r²SCAN and on the same k-points, another state, with opposed spins and no net moment, has a gap that is 0.13 eV wider."]}, "run_times": {"this_property": ["HSE06 single point with band energies, 2 runs (20 atoms, 3×3×3 k-mesh, bands at 8 k-points, spin-polarised): 8.1 to 11 min each on 16 vCPUs (AMD EPYC).", "PBEsol+U single point, 2 runs (20 atoms, 12 k-points, spin-polarised): 68 to 98 s each on 4 vCPUs (Intel Xeon).", "PBEsol+U search for the lowest filling of the orbitals (20 atoms, 12 k-points, spin-polarised, light settings): 91 s on 4 vCPUs (AMD EPYC).", "HSE06 single point with band energies, with its SCF unconverged (20 atoms, 3×3×3 k-mesh, bands at 8 k-points, spin-polarised): 6.3 min on 16 vCPUs (Intel Xeon).", "Together these used 7.0 vCPU-hours."]}}